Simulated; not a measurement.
{"formula": "RhGeTe3", "space_group": "R-3", "property": "point defect", "of": {"defect": "F on Te's site"}, "method": {"name": "HSE06 supercell at one k-point, with the atoms held where r²SCAN+rVV10 left them after a search in PBEsol, and corrected for its size", "program": "VASP 6.6.1, with our DFT code for the band gap and the permittivities, our DFT code for the step to the valence-band top, and pydefect 0.10.1 for the correction", "known_error": "Twenty donors' levels were 0.13 eV from measured ones on average, but the eight deeper than 0.1 eV were 0.3 off and the worst 1.2. Any check of this hybrid's levels against measurement, here or in the notes, used r²SCAN's step from the supercell's highest filled level to the valence-band top. None was repeated with the hybrid's own step, which is used here. That step is calculated in our DFT code, and is taken to be the same in VASP."}, "notes": ["Charges from +1 to −1 were calculated, in a supercell of 50 atoms whose images lie 10.3 Å apart. There, at one mean-value k-point, away from Γ, VASP relaxed eleven defect structures with PBEsol, and then, with r²SCAN+rVV10, the best at each charge that the defect held. A relaxation stops, often at its first step in the second functional, once it is predicted to gain under 4 meV more in the first or 8 meV in the second, and that gain is counted. One that runs out of steps may have up to 50 meV left. The size correction (after Kumagai and Oba) uses a static permittivity of 12 to 21 by axis.", "Only the nearest neighbours are listed, so longer bonds may be left out.", "The remaining notes are on the crystal's structure and ground state.", "With spin–orbit coupling a gap in r²SCAN+rVV10 is usually too narrow, so it needn't be nearer the real one than the gap without."], "caution": "Some of these results are doubtful; see the notes after them.", "values": {"host_band_gap_eV": 0.6, "stable_charges": [1, 0, -1], "transition_levels": [{"charges": "+1/0", "above_valence_band_eV": 0.28, "below_conduction_band_eV": 0.32}, {"charges": "0/-1", "above_valence_band_eV": 0.49, "below_conduction_band_eV": 0.11}]}, "structure": {"cell": {"a": 6.815, "c": 19.986}, "sites": [["Rh", "6c", 0, 0, 0.1652], ["Ge", "6c", 0, 0, 0.4403], ["Te", "18f", 0.0042, 0.3801, 0.4192]], "relaxed_in": "r²SCAN+rVV10", "starting_structure": "a calculated one from the Alexandria database"}, "ground_state": {"method": "r²SCAN+rVV10", "program": "our DFT code", "energy_above_hull_meV_per_atom": 26, "magnetic_order": "none"}, "notes_on_the_results": {"notes": ["VASP then ran HSE06 on three of the defect's structures and on the perfect cell, with the atoms held. Those are the states that were stable in r²SCAN or might become so, and the hybrid hasn't tested any other charge. The valence-band top is the perfect cell's highest level, moved by HSE06's own step from its k-point to the true top, and the gap of 0.6 eV is HSE06's by our DFT code. These values leave out spin–orbit coupling, which narrows the ground state's gap by 0.20 eV. The step from the perfect cell's highest filled level to the valence-band top is 0.25 eV, by two HSE06 runs in our DFT code on r²SCAN+rVV10's structures: the perfect supercell at its one k-point, and the crystal's own cell on a k-mesh. Having only one k-point shifts that level, usually downwards through the exact exchange, and counting the step from it cancels that error.", "As the Fermi level rises through the gap, the defect's charge goes from +1 to 0, then −1. (+1/0) lies 0.28 eV above the valence-band top and 0.32 eV below the conduction-band bottom. (0/−1) lies 0.49 eV above the valence-band top and 0.11 eV below the conduction-band bottom.", "Counting from the valence-band top, the study from r²SCAN+rVV10's energies, in the same gap, has (+1/−1) at 0.31 eV.", "At a charge of +1, it has 1 Ge at 1.82 Å, where Te had 1 Ge at 2.61 Å and 2 Rh at 2.68 Å (of which 2 Rh are now 3.13 Å away), and lies 0.9 Å off the site. At a charge of 0, with one unpaired electron and 46% of the atoms' spin on one Rh, it has 1 Ge at 1.80 Å, where Te had 1 Ge at 2.61 Å and 2 Rh at 2.68 Å (of which 2 Rh are now 3.33 to 3.39 Å away), and lies 1.0 Å off the site. At a charge of −1, it has 2 Rh at 2.27 Å and 1 Ge at 2.51 Å, where Te had 1 Ge at 2.61 Å and 2 Rh at 2.68 Å, and lies 0.7 Å off the site.", "The charge 0 is stable by only 0.10 eV, which is within this method's error, so it may not be stable at all. The level (0/−1) lies so near the conduction-band bottom that the charge −1 may not be stable.", "The remaining notes are on the crystal's structure and ground state.", "In r²SCAN+rVV10, a gap as narrow as this crystal's is often half the real one, or less."]}, "run_times": {"this_property": ["Our DFT code, r²SCAN single point, 2 runs (10 atoms): 9 s (50 k-points) and 17 s (196 k-points) on 4 vCPUs (AMD EPYC).", "Our DFT code, r²SCAN single point with band energies (10 atoms, 98 k-points, bands at 91 k-points): 9 s on 16 vCPUs (AMD EPYC).", "Our DFT code, r²SCAN single point with band energies, 4 runs (10 atoms, 98 k-points): from 13 s (bands at 15 k-points) to 21 s (bands at 45 k-points) on 4 vCPUs (AMD EPYC), summing to 65 s.", "Our DFT code, HSE06 single point with band energies (10 atoms, 4×4×4 k-mesh, bands at 3 k-points): 2.5 min on 16 vCPUs (Intel Xeon).", "Our DFT code, HSE06 single point (10 atoms, 4×4×4 k-mesh): 84 s on 16 vCPUs (Intel Xeon).", "Our DFT code, r²SCAN single point with band energies (10 atoms, 81 k-points, bands at 4 k-points): 15 s on 4 vCPUs (Intel Xeon).", "Our DFT code, r²SCAN DFPT Γ-point phonons, permittivity and Born charges with their ground state (10 atoms, 196 k-points, further k-points of its own for the field's response): 5.4 min on 16 vCPUs (Intel Xeon).", "pydefect, finite-size charge corrections, 12 runs: 2 s each on 4 vCPUs (AMD EPYC), summing to 24 s.", "Our DFT code, HSE06 single point of the perfect supercell for the step to the valence-band top (50 atoms, 1 k-point): 21 s on 16 vCPUs (Intel Xeon).", "Our DFT code, HSE06 single point with band edges for the step to the valence-band top (10 atoms, 100 k-points): 74 s on 16 vCPUs (Intel Xeon).", "Its runs, timed or not, include those on the perfect crystal, and the semilocal search for the defect's structures."]}}